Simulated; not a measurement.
{"formula": "KDy(SO4)2·H2O", "space_group": "P2_1/c", "property": "surface energy and band edges", "of": {"face": "(0 1 1)", "termination": "H, with 2 O (out of O2H) at 0.26 Å, half a plane of K2O2H2 at 0.56 Å, H (out of O2H) at 0.73 Å and O at 1.38 Å beneath it as cut"}, "method": {"name": "r²SCAN on a slab, with HSE06 for the band edges that are marked so", "program": "our DFT code", "known_error": "In our tests on ten faces, ionisation energies were on average 0.4 eV off in HSE06 and 0.8 in r²SCAN, and up to 1.1 and 1.7 too low (MgO), and seven faces' affinities 0.3 and 0.4 eV off on average, and up to 0.9 and 1.2; the surface energy is untested."}, "notes": ["The band edges are the crystal's own, and leave out the face's states in the gap.", "The cut isn't flat, but goes round some atoms.", "The band edges leave out the 4f levels of Dy, which may really lie in the gap and set the ionisation energy or the affinity.", "The slab is bare and stoichiometric. A learned potential (PET-OMat) chose its cut and starting positions, from which r²SCAN relaxed it, with its middle held. A reconstruction may have been missed.", "The remaining notes are on the crystal's structure and ground state.", "Dy is calculated as trivalent, with its 4f electrons held in the core, so their moment and levels are left out. Its PAW file is pslibrary's, regenerated with an added f projector that was set by agreement with VASP.", "The gap in r²SCAN is usually too narrow, but the 4f levels that are left out, above all Pr's and Tb's, can really lie inside a wide gap, and make the real one narrower still."], "caution": "Some of these results are doubtful; see the notes after them.", "structure": {"cell": {"a": 10.093, "b": 8.211, "c": 10.28, "beta": 119.11}, "sites": [["K", "4e", 0.2073, 0.1669, 0.1848], ["Dy", "4e", 0.2543, 0.6413, 0.0403], ["H", "4e", 0.4397, 0.5563, 0.6394], ["H", "4e", 0.3207, 0.5165, 0.4785], ["S", "4e", 0.0529, 0.6347, 0.183], ["S", "4e", 0.4932, 0.2064, 0.5958], ["O", "4e", 0.0619, 0.7594, 0.0821], ["O", "4e", 0.0841, 0.7083, 0.3255], ["O", "4e", 0.1014, 0.0641, 0.3854], ["O", "4e", 0.166, 0.5091, 0.2017], ["O", "4e", 0.3358, 0.5809, 0.564], ["O", "4e", 0.3769, 0.6182, 0.902], ["O", "4e", 0.4002, 0.0918, 0.6291], ["O", "4e", 0.4022, 0.2109, 0.9544], ["O", "4e", 0.445, 0.6738, 0.2801]], "relaxed_in": "r²SCAN", "starting_structure": "a calculated one from the Materials Project", "slab": {"atoms": 180, "thickness_A": 18.2, "surface_cell": {"a": 10.09, "b": 13.19, "gamma": 67.3}}}, "values": {"surface_energy_J_per_m2": 0.32, "ionisation_energy_eV": 7.36, "electron_affinity_eV": 0.9, "ionisation_energy_hse06_eV": 8.24, "electron_affinity_hse06_eV": 0.62, "gap_at_face_eV": 5.76, "filled_surface_states_above_valence_top_eV": 0.7, "tensile_surface_stress_averaged_over_directions_N_per_m": 0.3, "outer_atoms_move_out_from_slab_middle_A": {"H": -0.72}}, "ground_state": {"method": "r²SCAN", "program": "our DFT code", "energy_above_hull_meV_per_atom": 0, "magnetic_order_without_4f_moments": "none"}, "notes_on_the_results": {"notes": ["Relaxing moves H atoms by up to 1.6 Å, so the values are of a face that has rearranged, and may no longer end as it was cut.", "The gap at the face isn't converged with thickness: a thinner slab's is at most 5.41 eV.", "The gap is wider than any in our tests, so the band edges may be off by more than in those.", "The cut breaks 8.1 K–O (2.83 to 3.35 Å) and 3.3 Dy–O (2.29 to 2.38 Å) bonds per nm², besides 4.9 H···O (2.10 to 2.15 Å) hydrogen bonds, for the two new faces together.", "The remaining notes are on the crystal's structure and ground state.", "The crystal's relaxation moved far from the starting structure.", "Learned potentials relaxed some other structures of this formula and put them higher, and DFT didn't calculate them, so one may still be lower."]}, "run_times": {"this_property": ["The learned potential PET-OMat, first guess at the structure, which DFT may not use (60 atoms): 20 s on 4 vCPUs (AMD EPYC).", "The learned potential PET-OMat, screening and relaxations of candidate slabs, 4 runs: from 4.4 min (at most 128 atoms, 1 face) to 23 min (at most 128 atoms, 9 faces) on 16 vCPUs, summing to 55 min.", "Our DFT code, r²SCAN relaxation in a fixed cell, 6 runs (4 k-points, cell with vacuum): from 2.1 min (120 atoms, 10 steps) to 7.3 min (180 atoms, 20 steps) on 16 vCPUs, summing to 24 min.", "Our DFT code, r²SCAN single point, 11 runs: from 17 s (60 atoms, 16 k-points) to 2.7 min (180 atoms, 6 k-points, cell with vacuum) on 16 vCPUs, summing to 11 min.", "Our DFT code, r²SCAN single point with band energies, 4 runs: from 20 s (60 atoms, 12 k-points, bands at 1 k-point) to 4.4 min (180 atoms, 6 k-points, bands at 14 k-points, cell with vacuum) on 16 vCPUs, summing to 10 min.", "Our DFT code, r²SCAN single point with band energies (60 atoms, 8 k-points, bands at 1 k-point): 30 s on 4 vCPUs (Intel Xeon).", "Our DFT code, HSE06 single point, 3 runs: from 2.9 min (60 atoms, 8 k-points) to 93 min (120 atoms, 2 k-points, cell with vacuum) on 32 vCPUs, summing to 2.2 h.", "Together these used 96 vCPU-hours.", "These runs were for 3 cuts of its faces together."]}}